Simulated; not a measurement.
{"formula": "Ag2FeF8", "space_group": "P-3m1", "property": "band gap", "method": {"name": "HSE06, without phonons or spin–orbit coupling", "program": "dft", "known_error": "In our tests HSE06 left no gap in two magnets that are measured to have one of about 1 eV or more."}, "notes": ["The calculation keeps the crystal's symmetry, so it could miss a gap that needs orbitals or charges to order, or atoms to pair.", "The remaining notes are on the crystal's structure and ground state.", "r²SCAN+U can choose the wrong magnetic order, or give one to a crystal that really has none."], "caution": "The crystal's structure or ground state is in some doubt; see the notes after the results.", "values": {"band_gap_eV": 0.0, "sizes_of_the_largest_moments_within_atomic_spheres_μB": {"Fe": 3.59, "Ag": 0.59}}, "structure": {"cell": {"a": 6.439, "c": 4.159}, "sites": [["Ag", "2d", "1/3", "2/3", 0.251], ["Fe", "1a", 0, 0, 0], ["F", "2d", "1/3", "2/3", 0.7497], ["F", "6i", 0.1396, 0.8604, 0.242]], "relaxed_in": "r²SCAN+U (U = 2.5 eV on Fe)", "starting_structure": "a calculated one from the Alexandria database"}, "ground_state": {"method": "r²SCAN+U", "program": "dft", "energy_above_hull_meV_per_atom": 147, "band_gap_eV": 0.0, "magnetic_order": "antiferromagnetic"}, "notes_on_the_results": {"notes": ["The remaining notes are on the crystal's structure and ground state.", "The crystal comes out as a metal with its U, which suits insulators: a U favours moments, and an order of charges or orbitals that would open a gap can be missed."]}, "run_times": {"this_property": ["HSE06 single point with band energies (22 atoms, 72 k-points, bands at 3 k-points, spin-polarised): 1.9 min on 16 vCPUs (AMD EPYC).", "HSE06 single point with band energies (22 atoms, 72 k-points, bands at 3 k-points, spin-polarised): 92 s on 32 vCPUs (AMD EPYC).", "PBEsol+U single point, 6 runs (22 atoms, 18 k-points, spin-polarised): 10 to 13 s each on 4 vCPUs (AMD EPYC), summing to 68 s.", "PBEsol+U search for the lowest filling of the orbitals (22 atoms, 18 k-points, spin-polarised, light settings): 9 s on 4 vCPUs (AMD EPYC).", "Together these used 85 vCPU-minutes."]}}